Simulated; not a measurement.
{"formula": "Y2ScAlN", "space_group": "P4/mmm", "property": "relaxed structure and formation energy", "method": {"name": "r²SCAN", "program": "dft", "known_error": "On compounds other than oxides and halides in our tests, it missed measured formation enthalpies by 0.06 eV per atom and volumes by 1.6% on average. Its competing phases and elements may have used any of our builds. Put on one zero, their energies agreed within 0.13 meV per atom in nine of ten, but about one magnetic run in fifty ended in another state."}, "notes": ["A learned potential took the relaxation's first steps, and DFT finished it. No distortion of lower symmetry was looked for, except any that an order of spins or orbitals brings, so the crystal may be unstable against one.", "The hull is built from a list of measured and predicted phases of these elements, in the same method. Most of those were relaxed by a learned potential and then loosely by DFT, which in a few left the potential's cell as it was.", "In our tests the cohesive energies of 22 transition metals missed by 0.4 eV per atom on average, and a compound carries its elements' errors in proportion.", "The states at the Fermi level are averaged over about 0.1 eV.", "The formation energy is relative to hcp Y (ferromagnetic in r²SCAN, unlike the real metal; the moments lower that metal by about 40 meV per Y atom), hcp Sc (ferromagnetic in r²SCAN, unlike the real metal; the moments lower that metal by about 40 meV per Sc atom), fcc Al and N₂ molecules.", "Our list of phases has no other structure of this formula, so none was compared."], "structure": {"cell": {"a": 4.768, "c": 4.437}, "sites": [["Y", "2e", 0, 0.5, 0.5], ["Sc", "1a", 0, 0, 0], ["Al", "1c", 0.5, 0.5, 0], ["N", "1b", 0, 0, 0.5]], "relaxed_in": "r²SCAN", "before_relaxation": {"source": "a calculated one from the Alexandria database", "space_group": "P4/mmm", "cell": {"a": 4.787, "c": 4.448}, "sites": [["Y", "2e", 0, 0.5, 0.5], ["Sc", "1a", 0, 0, 0], ["Al", "1c", 0.5, 0.5, 0], ["N", "1b", 0, 0, 0.5]]}}, "values": {"formation_energy_eV_per_atom": -1.083, "energy_above_hull_meV_per_atom": 21, "cohesive_energy_eV_per_atom": 5.21, "band_gap_eV": 0.0, "states_at_fermi_level_per_eV_per_atom": 0.48, "unenhanced_sommerfeld_coefficient_mJ_per_K2_per_mol_of_atoms": 1.14, "density_g_per_cm3": 4.34, "volume_Å3_per_atom": 20.17, "magnetic_order": "none", "dimensions_of_bonding": 3, "is_polar": false, "nearest_neighbours_Å": {"Sc–N": 2.22, "Y–N": 2.38, "Y–Al": 3.26}, "neighbours": {"Y": "2 N at 2.38 Å (180° apart), 4 Sc at 3.26 Å, 4 Al at 3.26 Å and 4 Y at 3.37 Å", "Sc": "2 N at 2.22 Å (180° apart), 8 Y at 3.26 Å and 4 Al at 3.37 Å", "Al": "8 Y at 3.26 Å and 4 Sc at 3.37 Å [cuboctahedron]", "N": "2 Sc at 2.22 Å and 4 Y at 2.38 Å [NSc₂Y₄ octahedron]"}, "lowest_mixture_of_other_formulas": [{"formula": "Y3AlN", "space_group": "Pm-3m", "share_of_atoms": 0.667, "formation_energy_eV_per_atom": -1.059, "structure_is_by_analogy": true}, {"formula": "Sc3AlN", "space_group": "Pm-3m", "share_of_atoms": 0.333, "formation_energy_eV_per_atom": -1.197, "structure_is_by_analogy": true}], "energy_above_that_mixture_meV_per_atom": 21}, "notes_on_the_results": {"notes": ["No lower state came from starting with parallel or opposed spins."]}, "run_times": {"relaxation_and_ground_state": ["The learned potential PET-MAD, first guess at the structure, which DFT may not use (5 atoms): 12 s on 4 vCPUs (Intel Xeon).", "r²SCAN single point, 12 runs: from 5 s (5 atoms, 392 k-points, light settings) to 18 s (10 atoms, 160 k-points, spin-polarised, light settings) on 4 vCPUs (AMD EPYC), summing to 1.9 min.", "r²SCAN relaxation (5 atoms, 360 k-points, 4 steps): 10 s on 4 vCPUs (AMD EPYC).", "r²SCAN single point with band energies (5 atoms, 432 k-points, bands at 210 k-points): 12 s on 4 vCPUs (AMD EPYC).", "Together these used 10 vCPU-minutes."]}}